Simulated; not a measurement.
{"formula": "ErAs", "space_group": "Fm-3m", "property": "Bader charges", "method": {"name": "r²SCAN, with Bader's analysis of the density", "program": "our DFT code", "known_error": "In our tests on ten compounds of lanthanides with 4f in the core, our DFT code's charge on the lanthanide was 0.03 to 0.08 e higher than VASP's, and no other element's differed by more."}, "notes": ["A Bader charge is not an oxidation state: in a salt it's usually smaller, and in an alloy it also counts how the atoms share the space.", "Our own script averages the atoms' charges, and gives any maximum of the density on a bond between two like atoms of a non-metal or metalloid to those atoms.", "Electrons between the atoms, as in an electride, count as an atom's unless the density has a maximum there.", "The remaining notes are on the crystal's structure and ground state.", "Er is calculated as trivalent, with its 4f electrons held in the core, so their moment and levels are left out. Its PAW file is pslibrary's, regenerated with an added f projector that was set by agreement with VASP."], "values": {"mean_charges_e": {"Er": 1.75, "As": -1.75}, "mean_basin_volumes_Å3": {"Er": 15.9, "As": 31.6}}, "structure": {"cell": {"a": 5.746}, "sites": [["Er", "4a", 0, 0, 0], ["As", "4b", 0.5, 0.5, 0.5]], "relaxed_in": "r²SCAN", "starting_structure": "a measured one from the Crystallography Open Database"}, "ground_state": {"method": "r²SCAN", "program": "our DFT code", "energy_above_hull_meV_per_atom": 0, "magnetic_order_without_4f_moments": "none"}, "run_times": {"this_property": ["Our DFT code, r²SCAN single point with Bader charges (2 atoms, 16×16×16 k-mesh): 5 s on 4 vCPUs (AMD EPYC)."]}}